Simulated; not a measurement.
{"formula": "Nb2RhPd", "space_group": "P4/mmm", "property": "optical response and colour of a metal", "method": {"name": "r²SCAN", "program": "dft", "known_error": "In our tests on 21 metals, its reflectance near 633 nm missed the measured one by 4 percentage points in the median, but by 19 to 28 in copper, TiN and AuAl₂, and in an earlier test by 38 in VN."}, "notes": ["The spectrum is that of independent particles, without local fields or spin–orbit coupling. The free electrons' damping isn't calculated, but taken as 0.1 eV. The transitions between bands are smeared by 0.1 eV, and their lifetimes, which would smooth peaks and dips, are left out.", "A reflectance is a flat surface's at normal incidence, and the colour is that of its mirror reflection in daylight. They and ε are means over polarisations. The film is free-standing and has that mean ε, and the sunlight is AM1.5G. The sphere is far smaller than the wavelength, and a value for a range is a mean over photon energy.", "The lowest plasmon is taken as the first energy at which ε₁ rises through zero with an ε₂ under 2, or under 5 if that zero is sharp. The strongest peak of energy loss can lie far higher. Over 8 eV ε₁ often grazes zero, so the plasmon can be many eV wide, and another zero could have counted. Its energy hasn't been tested against measurement."], "structure": {"cell": {"a": 2.818, "c": 7.995}, "sites": [["Nb", "2g", 0, 0, 0.2415], ["Rh", "1c", 0.5, 0.5, 0], ["Pd", "1d", 0.5, 0.5, 0.5]], "relaxed_in": "r²SCAN", "starting_structure": "a calculated one from the Alexandria database"}, "values": {"unscreened_plasma_energy_of_free_electrons_eV": 6.48, "least_unscreened_plasma_energy_over_polarisations_eV": 6.09, "polarisation_of_plasmon_and_onset": "none, as they are those of the mean ε", "lowest_plasmon_eV": 12.1, "interband_onset_eV": null, "reflectance_percent": {"450 nm": 55, "550 nm": 65, "633 nm": 66, "650 nm": 67}, "permittivity_at_633_nm": {"ε1": -11, "ε2": 30}, "interband_ε2": {"0.5 eV": 59, "0.75 eV": 36, "1 eV": 37, "1.25 eV": 52, "1.5 eV": 47, "2 eV": 28, "3 eV": 18, "5 eV": 12}, "plasmonic_quality_−ε1/ε2_at_633_nm": 0.38, "colour_CIELAB": {"L*": 84, "a*": -2, "b*": 8, "C*": 8}, "sunlight_absorbed_by_an_opaque_piece_percent": 33, "daylight_through_a_10_nm_film_percent": 16, "width_of_hyperbolic_range_eV": 0.0, "absorption_of_a_small_sphere_in_water_um2_per_um3": {"400 to 700 nm": 12, "700 to 1350 nm": 3.3}, "mean_interband_ε2_from_800_to_2500_nm": 44}, "ground_state": {"method": "r²SCAN", "program": "dft", "energy_above_hull_meV_per_atom": 29, "magnetic_order": "none"}, "notes_on_the_results": {"notes": ["The free electrons' plasma energy is 6.48 eV (6.7 across c and 6.1 along c). The mean ε₁ first rises through zero at 1.08 eV, but with an ε₂ of 45 that is too damped to count as a plasmon. The lowest zero that is sharp, or has little loss, is the plasmon at 12.10 eV.", "Up to 8 eV, the mean ε₂ of the transitions between bands has a local peak of 54 at 1.3 eV. It is already over 1 at 0.3 eV, the lowest energy that is looked at, so no onset is given. A clear window, in which it stays under 1 just above the plasmon, is looked for only where the plasmon lies under 5 eV.", "At 633 nm, by axis, ε is −15 + 33i across c and −3.6 + 23i along c. Depending on the polarisation, it reflects 70% across c and 59% along c, a contrast of 12 points by the unrounded values.", "The absorption of a small sphere of it in water has no strong, clear peak between 0.5 and 5 eV, but rises to 42 μm² per μm³ by 5 eV. The sphere's plasmon needs ε₁ near −3.5 and a small ε₂.", "From 2.73 eV to 4.61 eV, ε₁ is negative for one polarisation and positive for another, and that is the widest of several such stretches. But to count as hyperbolic it has to be larger in size than ε₂ in both, and no such range is 0.05 eV wide. Within that stretch it comes nearest at 3.20 eV, where ε is −6.0 + 17i across c and 4.1 + 14i along c."]}, "run_times": {"this_property": ["r²SCAN single point with independent-particle optics (4 atoms, 968 k-points, 484-point k-mesh for the optics, 72 bands, k·p interpolation between the k-points): 36 s on 4 vCPUs (AMD EPYC)."]}}